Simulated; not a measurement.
{"material": "anatase TiO₂ with 1 Pb for Ti and 2 interstitial H in 16 formula units, in the lowest arrangement found, stress-free", "wanted": "its permittivity, soft modes and gap, as a capacitor's dielectric", "series": ["anatase TiO₂ with 1 M for Ti and 2 interstitial H in 16 formula units, in the lowest arrangement found, stress-free: M changes", "anatase TiO₂ with 1 Pb for Ti in 16 formula units, made neutral, in the lowest arrangement found, stress-free: what makes it neutral changes", "anatase TiO₂ with n times 1 Pb for Ti and 2 interstitial H, in the lowest arrangement found, stress-free: the share changes"], "method": "Plane-wave PAW DFT in VASP 6.6.1 (a patched build, r10), at 0 K and without spin, in a neutral periodic cell, Ti₁₅PbH₂O₃₂. It has a cutoff of 600 eV, mostly the GW potentials, a correction for Pulay stress, and 4 k-points, moved a quarter of a step off Γ. The learned potential PET-MAD relaxed all 300 distinct arrangements of the added and missing atoms. It then searched for distortions from 222 shaken starts, and PBEsol relaxed its lowest 3 minima and went on from the lowest. The arrangements had two searches, of which the second and longer favoured symmetric ones, and replaced the first only if PBEsol put it 3 meV per formula unit lower. Each functional relaxed the atoms and the lattice itself, and went on downhill wherever a vibration at Γ was unstable, alone or with a strain, whose stiffness was taken from the learned potential. So only distortions with this cell's period were tried. Force constants are by central differences: along all 147 directions in PBEsol, and along the soft and polar ones (29 in r²SCAN+rVV10 and 24 in the LDA) in the others, with PBEsol's between the rest. Optical permittivities and Born charges are by perturbation theory, which VASP doesn't have for meta-GGAs. So each permittivity that is labelled r²SCAN+rVV10 has that functional's structure and forces, but PBEsol's optical part and Born charges on that structure. For fields of 1 MV/cm, the atoms are relaxed at fixed strain under the field's forces on their zero-field Born charges, with the symmetry that the field leaves. Gaps are on a finer mesh through Γ. A hybrid's is for the r²SCAN+rVV10 structure, as PBEsol's gap there plus the hybrid's change from it on a coarse mesh. The dielectric-dependent hybrid is PBE0 with its share of exact exchange set to 1 over PBEsol's mean optical permittivity there.", "definitions": "Permittivities are relative and at fixed strain, for one domain with classical ions at 0 K, and have no part from moving walls, hopping defects or carriers. a, b and c are the conventional axes of the ideal anatase structure, as this cell deforms them. Where it shears them, values along a, b and c are along the three perpendicular directions that lie nearest to them. A mean is a third of the trace. A numerical range is for every force constant being 0.1 eV/Å² stiffer or softer, and a permittivity is given as over a value where a direction that carries a dipole is too flat to resolve. The permittivity between two fields is the change in electric displacement over the change in field, each applied to the relaxed cell. An axis's soft mode is the lowest transverse vibration that gives at least a tenth of the ions' permittivity along it, or else the one that gives most. Where several give about a tenth, a slight change in the forces can change which that is. A negative frequency is an imaginary one. A polar distortion is one that allows a polarisation which the ions on their ideal sites wouldn't, and may be only a dopant's off-centring. Shifts are from the nearest ideal sites, less the anions' mean shift. Their polarisation has no part from the electrons, and includes that of the atoms that move around a dopant or vacancy, which isn't ferroelectricity. Space groups hold within 0.012 Å, and coordinations are Hoppe's effective ones. A cell's framework is the bonds of the cations on Ti's sites, up to 1.3 times each one's mean length. The cell counts as its phase while it keeps most of the ideal framework's bonds, gains few others, and keeps roughly its shape, so it may be tilted, distorted, or rebuilt around a dopant.", "known_errors": ["Against measurements, where the first method is judged by marks that were set beforehand. In these checks alone, a cell with any polar distortion counts as having a 1/ε of 0, since none of the measured crystals is ferroelectric.", "1/ε of rutile, anatase, SnO₂ and GeO₂ at room temperature, in r²SCAN+rVV10, PBEsol and the LDA: 7 values are off by a mean 27%, 31% and 21%, or with signs −23%, −31% and −19% (mark 20%). That misses.", "1/ε of rutile, titanates and BaZrO₃ under 50 K, in r²SCAN+rVV10, PBEsol and the LDA: 6 values are off by a mean 32%, 49% and 31%, or with signs −27%, −49% and −2.7% (mark 20%). That misses.", "1/ε between undoped oxides or their axes, in r²SCAN+rVV10, PBEsol and the LDA: 20 changes are off by 23%, 24% and 26% of their mean size (mark 50%); the sign is right in 20, 20 and 20 of 20 (mark 80%). That passes. Scored again afterwards, with each polar cell's own permittivity: 20 changes are off by 24%, 26% and 26% of their mean size; the sign is right in 20, 19 and 20 of 20.", "1/ε with doping or alloying, in rutile, perovskites and MgO, where Al in rutile has only a sign, in r²SCAN+rVV10, PBEsol and the LDA: 7 changes are off by 132%, 122% and 136% of their mean size (mark 50%); the sign is right in 8, 5 and 7 of 10 (mark 80%). That misses. Scored again afterwards, with each polar cell's own permittivity: 7 changes are off by 62%, 72% and 63% of their mean size; the sign is right in 8, 6 and 7 of 10.", "SrTiO₃'s permittivity between ±1 MV/cm at room temperature, from a fit that is probably extrapolated, and which of two directions in rutile a field lowers more, in r²SCAN+rVV10, PBEsol and the LDA: 1 value is off by 39%, 54% and 17%, or with signs 39%, 54% and 17% (mark 30%); the sign is right in 1, 1 and 1 of 1 (mark 100%). That misses.", "Undoped oxides' soft modes at room temperature, in r²SCAN+rVV10, PBEsol and the LDA: 11 values are off by a mean 17%, 27% and 15%, or with signs −14%, −27% and −9% (mark 15%). That misses.", "Undoped oxides' lattice constants at room temperature, in r²SCAN+rVV10, PBEsol and the LDA: 12 values are off by a mean 0.2%, 0.3% and 1.2%, or with signs −0.2%, −0.3% and −1.2% (mark 0.5%). That passes.", "Undoped oxides' optical permittivity, which for the first method is PBEsol's on its structure, in r²SCAN+rVV10, PBEsol and the LDA: 7 values are off by a mean 15%, 16% and 15%, or with signs 15%, 16% and 15% (mark 10%). That misses.", "Undoped oxides' gaps, mostly optical ones, in HSE06, the dielectric-dependent hybrid, r²SCAN+rVV10, PBEsol and the LDA: 18 values are off by a mean 8%, 6%, 29%, 42% and 40%, or with signs −2.6%, 3.0%, −29%, −42% and −40% (mark 10%); 11 changes are off by 38%, 20%, 38%, 48% and 43% of their mean size (mark 50%); the sign is right in 10, 11, 10, 9 and 10 of 11 (mark 80%). That passes.", "A ferroelectric cell's permittivity is that of one frozen domain. So a dopant or strain that makes it more polar can lower it here, and yet raise it at room temperature, by bringing the Curie point nearer. No such permittivity has a check against measurements.", "A finer k-mesh moved a soft mode's force constant by up to 0.1 eV/Å² in rutile, anatase and SrTiO₃, which is about 3% of a permittivity of 100, and 30% of one of 1,000. Equivalent axes can differ by as much. Four cases were repeated whole on finer meshes, which moved their gaps by under 1%.", "In the first 63 repeats in Quantum ESPRESSO, with other potentials, PBEsol's 1/ε differed by a median 3%. Soft crystals differed more: KTaO₃'s permittivity was about 330 here and 2,500 there, and BaO's 109 and 75.", "A doped cell is one arrangement, and not an average over them. So the arrangement, and the cell's shape, can decide the sign of a change, and of a trend with the share.", "The learned potential slightly favours polar forms. Of the first 135 cells that were searched again from another seed, two ended lower, by 1 and 4 meV per formula unit. "], "static_permittivity_along_a_b_c": {"r²SCAN+rVV10": [43.6, 43.6, 28.4], "PBEsol": [46.2, 46.2, 30.3], "LDA": [39.6, 39.6, 26.8]}, "mean_static_permittivity": {"r²SCAN+rVV10": 38.6, "PBEsol": 40.9, "LDA": 35.3}, "principal_static_permittivities": {"r²SCAN+rVV10": [27.9, 42.5, 45.2], "PBEsol": [29.7, 45.1, 47.9], "LDA": [26.5, 38.6, 40.9]}, "optical_permittivity_along_a_b_c": {"PBEsol on the r²SCAN+rVV10 structure": [6.5, 6.5, 6.09], "PBEsol": [6.49, 6.49, 6.1], "LDA": [6.56, 6.56, 6.14]}, "along b (the most polarisable axis in PBEsol)": {"static_permittivity's_numerical_range": {"r²SCAN+rVV10": [43.0, 44.3], "PBEsol": [45.5, 47.0], "LDA": [39.0, 40.3]}, "permittivity_between_fields_of_±1_MV_per_cm": {"r²SCAN+rVV10": 43.5, "PBEsol": 46.1, "LDA": 39.4}, "polarisation_gained_in_each_field_uC_per_cm2": {"r²SCAN+rVV10": [3.78, 3.75], "PBEsol": [4.0, 3.99], "LDA": [3.42, 3.38]}, "energy_stored_in_each_field_J_per_cm3": {"r²SCAN+rVV10": [1.89, 1.88], "PBEsol": [2.0, 1.99], "LDA": [1.71, 1.68]}}, "soft_mode_along_a_b_c_per_cm": {"r²SCAN+rVV10": [268, 268, 359], "PBEsol": [244, 244, 156], "LDA": [251, 251, 358]}, "its_share_of_the_ions'_permittivity": {"r²SCAN+rVV10": [0.1, 0.1, 0.14], "PBEsol": [0.14, 0.14, 0.1], "LDA": [0.11, 0.11, 0.13]}, "the_cell's_lowest_and_highest_optical_vibration_per_cm": {"PBEsol": [47, 3441]}, "gap_eV": {"r²SCAN+rVV10": 1.77, "PBEsol": 1.47, "LDA": 1.41, "HSE06": 2.67, "dielectric-dependent hybrid": 2.69}, "dielectric-dependent_hybrid's_share_of_exact_exchange": 0.157, "space_group": {"r²SCAN+rVV10": "C2, whose arrangement is itself polar", "PBEsol": "C2, whose arrangement is itself polar", "LDA": "C2, whose arrangement is itself polar"}, "a_b_c_A": {"r²SCAN+rVV10": [3.765, 3.765, 10.102], "PBEsol": [3.761, 3.761, 10.125], "LDA": [3.724, 3.724, 10.054]}, "angles_deg": {"r²SCAN+rVV10": [90.0, 90.0, 90.1], "PBEsol": [89.8, 89.8, 90.1], "LDA": [89.8, 89.8, 90.1]}, "volume_per_formula_unit_A3": {"r²SCAN+rVV10": 35.8, "PBEsol": 35.81, "LDA": 34.85}, "mean_polar_shift_of_Ti_along_a_b_c_A": {"r²SCAN+rVV10": [0.021, -0.021, 0.0], "PBEsol": [0.021, -0.021, 0.0], "LDA": [0.02, -0.02, 0.0]}, "polarisation_of_the_ions'_shifts_by_formal_charges_uC_per_cm2": {"r²SCAN+rVV10": 2.9, "PBEsol": 3.0, "LDA": 2.4}, "what_explains_them_in_r²SCAN+rVV10": {"by_element": {"Ti": {"mean_bond_A": 1.94, "shortest_bond_A": 1.797, "coordination": 5.7, "largest_shift_A": 0.23, "mean_PBEsol_born_charge_along_a_b_c_e": [6.25, 6.25, 5.55]}, "Pb": {"mean_bond_A": 2.417, "shortest_bond_A": 2.399, "coordination": 6.0, "largest_shift_A": 0.05, "mean_PBEsol_born_charge_along_a_b_c_e": [3.29, 3.29, 3.72]}, "O": {"largest_shift_A": 0.9, "mean_PBEsol_born_charge_along_a_b_c_e": [-3.07, -3.07, -2.74]}, "H": {"mean_bond_A": 0.97, "shortest_bond_A": 0.97, "coordination": 1.0, "largest_shift_A": 0.69, "mean_PBEsol_born_charge_along_a_b_c_e": [0.54, 0.54, 0.37]}}, "framework's_bonds": {"ideal": 96, "lost": 2, "new": 0}, "valence_edge": {"over_the_mean_potential_at_the_oxygen_cores_eV": 123.27, "elements'_shares": {"O": 0.65, "Pb": 0.27, "Ti": 0.08}}, "conduction_edge": {"over_the_mean_potential_at_the_oxygen_cores_eV": 125.04, "elements'_shares": {"Ti": 0.96}}}, "changes": {"from": "anatase TiO₂, stress-free", "1000 over the mean static permittivity": {"r²SCAN+rVV10": 4.9, "PBEsol": 5.2, "LDA": 5.9, "methods_agree_on_the_sign": "yes"}, "the permittivity between fields of ±1 MV/cm along the most polarisable axis": {"r²SCAN+rVV10": -13.8, "PBEsol": -16.5, "LDA": -13.7, "methods_agree_on_the_sign": "yes"}, "the gap, in eV": {"r²SCAN+rVV10": -0.78, "PBEsol": -0.67, "LDA": -0.7, "HSE06": -1.02, "dielectric-dependent hybrid": -0.81, "methods_agree_on_the_sign": "yes"}}, "r²SCAN+rVV10_structure": {"cell_A": [[7.53, -0.005, -0.002], [-0.006, 7.53, -0.002], [-0.001, -0.001, 10.102]], "fractional_positions": {"Ti": "0.0068 0.9958 0.0045; 0.2542 0.2432 0.4955; 0.0053 0.2447 0.2500; 0.2583 0.9917 0.7500; 0.9927 0.4923 0.0215; 0.2565 0.7476 0.4923; 0.0011 0.7523 0.2479; 0.2426 0.4923 0.7350; 0.5024 0.9935 0.0077; 0.7577 0.2573 0.4785; 0.4977 0.2489 0.2521; 0.7577 0.0074 0.7650; 0.5034 0.4895 0.0187; 0.7605 0.7466 0.4813; 0.5024 0.7476 0.2500", "Pb": "0.7453 0.5047 0.7500", "O": "0.0051 0.9994 0.2027; 0.2480 0.2391 0.6936; 0.0021 0.2192 0.4476; 0.2554 0.9652 0.9586; 0.2848 0.9946 0.5414; 0.0308 0.2479 0.0524; 0.2506 0.2449 0.2973; 0.0109 0.0020 0.8064; 0.9985 0.4978 0.2167; 0.2494 0.7490 0.6951; 0.0038 0.7767 0.4467; 0.2492 0.5653 0.0320; 0.2278 0.4957 0.5410; 0.9752 0.7540 0.0514; 0.2515 0.7515 0.2934; 0.0435 0.4894 0.8330; 0.4985 0.9985 0.2066; 0.7606 0.2065 0.6670; 0.4960 0.2748 0.4486; 0.7543 0.0222 0.9590; 0.6847 0.0008 0.4680; 0.4733 0.2462 0.0533; 0.7522 0.2515 0.2833; 0.5010 0.0006 0.8049; 0.5028 0.4971 0.2132; 0.7635 0.8048 0.6675; 0.4972 0.7218 0.4477; 0.7489 0.4805 0.9908; 0.7695 0.5011 0.5092; 0.5282 0.7528 0.0523; 0.7529 0.7472 0.2868; 0.4452 0.4865 0.8325", "H": "0.2502 0.6904 0.0090; 0.5596 0.9998 0.4910"}}, "run_times": ["a search with the learned potential PET-MAD (50 atoms): 517 s on 16 vCPUs (AMD EPYC).", "a search with the learned potential PET-MAD (50 atoms): 796 s on 32 vCPUs (AMD EPYC).", "PBEsol relaxation in VASP, 4 runs (50 atoms): 503 to 642 s each on 32 vCPUs (AMD EPYC, Intel Xeon).", "PBEsol forces on displaced atoms in VASP, 7 runs (50 atoms): 1,856 to 5,400 s each on 32 vCPUs (AMD EPYC, Intel Xeon).", "r²SCAN+rVV10 relaxation in VASP, 2 runs (50 atoms): 819 to 1,460 s each on 32 vCPUs (AMD EPYC).", "PBEsol permittivity and Born charges by perturbation theory in VASP, 2 runs (50 atoms): 2,205 to 2,394 s each on 32 vCPUs (AMD EPYC).", "r²SCAN+rVV10 forces on displaced atoms in VASP, 8 runs (50 atoms): 756 to 1,889 s each on 32 vCPUs (AMD EPYC, Intel Xeon).", "r²SCAN+rVV10 relaxation under constant forces in VASP, 2 runs (50 atoms): 1,311 to 1,442 s each on 32 vCPUs (Intel Xeon).", "r²SCAN+rVV10 levels on a fine mesh in VASP (50 atoms): 2,455 s on 32 vCPUs (Intel Xeon).", "PBEsol relaxation under constant forces in VASP, 2 runs (50 atoms): 367 to 408 s each on 32 vCPUs (AMD EPYC).", "PBEsol levels on a fine mesh in VASP, 2 runs (50 atoms): 831 to 1,190 s each on 32 vCPUs (AMD EPYC, Intel Xeon).", "LDA relaxation in VASP (50 atoms): 406 s on 32 vCPUs (AMD EPYC).", "LDA forces on displaced atoms in VASP, 4 runs (50 atoms): 218 to 1,412 s each on 32 vCPUs (AMD EPYC, Intel Xeon).", "LDA permittivity and Born charges by perturbation theory in VASP (50 atoms): 1,994 s on 32 vCPUs (AMD EPYC).", "LDA relaxation under constant forces in VASP, 2 runs (50 atoms): 293 to 392 s each on 32 vCPUs (Intel Xeon).", "LDA levels on a fine mesh in VASP (50 atoms): 1,155 s on 32 vCPUs (AMD EPYC).", "HSE06 single point in VASP (50 atoms): 1,446 s on 32 vCPUs (AMD EPYC).", "dielectric-dependent hybrid single point in VASP (50 atoms): 1,417 s on 32 vCPUs (Intel Xeon)."]}